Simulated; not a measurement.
{"formula": "Hf2Mo", "space_group": "I4/mmm", "property": "orbital make-up of the electronic states", "method": {"name": "r²SCAN, with Löwdin's projections of the states", "program": "our DFT code", "known_error": "In our tests on 61 crystals, our DFT code and VASP agreed within 0.05 eV on a centre and 1 point on a share nine times in ten, but another choice of orbitals often changes a share by 10 to 60% of itself, and typically moves a centre by 0.1 eV, or by 0.3 for an early metal's d and 0.7 for a metal's p."}, "notes": ["Our DFT code projects the states on free atoms' orbitals, made orthogonal by Löwdin's method, and our own script averages over energy, so counts and shares are approximate.", "The values leave out spin–orbit coupling."], "caution": "Some of these results are doubtful; see the notes after them.", "structure": {"cell": {"a": 3.373, "c": 10.489}, "sites": [["Hf", "4e", 0, 0, 0.3534], ["Mo", "2a", 0, 0, 0]], "relaxed_in": "r²SCAN", "starting_structure": "a calculated one from the Alexandria database"}, "values": {"filled_shells": null, "shares_at_the_fermi_level_percent": null}, "ground_state": {"method": "r²SCAN", "program": "our DFT code", "energy_above_hull_meV_per_atom": 87, "magnetic_order": "ferrimagnetic", "kind_of_order_is_decided_in_this_method": false}, "notes_on_the_results": {"notes": ["A run for this analysis departs from the ground state's: a moment differs by 0.22 μB. So one of the two isn't converged, or they are in different states. For that reason its figures, which follow, don't count as the crystal's values. Filled states per atom, of the shells that this analysis covers, with their centre, and in brackets their mean energies around the 10% and the 90% mark: Hf 5d, 2.9 electrons at −1.64 eV (−3.41 to −0.25); Mo 4d, 5.5 electrons at −1.62 eV (−3.26 to −0.44). Energies are from the Fermi level, and states are counted down to −17 eV. A shell may have gaps between its marks, and a little weight in a distant band can pull either one far out.", "A run for this analysis departs from the ground state's: a moment differs by 0.22 μB. So one of the two isn't converged, or they are in different states. For that reason its figures, which follow, don't count as the crystal's values. States at the Fermi level, per eV and per atom of each element: Hf 5d 1.008 and Mo 4d 0.900. So the states there are 62% Hf 5d, 28% Mo 4d and 11% in other orbitals. All the states, of both spins, per eV and atom: 1.089 at the Fermi level. Below it they average 1.343 over 0.3 eV and 1.476 over 1.5 eV, and above it 1.187 and 0.700. Within 1.5 eV of the Fermi level, and averaged over about 0.1 eV, that density is highest (2.37) at −1.40 eV, and stays above half of that from −1.58 to −0.63 eV, which reaches beyond those 1.5 eV. It is lowest (0.27) at +1.15 eV.", "The remaining notes are on the crystal's structure and ground state.", "The magnetic order is undecided, since the lowest states are too close to rank with confidence. DFT often gives a metal weak moments that the real one lacks, so this one's may not be real."]}, "run_times": {"this_property": ["Our DFT code, r²SCAN single point with density of states, 4 runs (3 atoms, 20×20×20 k-mesh for the density of states, spin-polarised): from 26 s (11×11×11 k-mesh) to 57 s (17×17×17 k-mesh) on 16 vCPUs, summing to 2.5 min."]}}